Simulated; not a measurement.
{"material": "amorphous SiO₂/largely crystalline HfO₂ with an oxide layer of 75% Mg and 25% Ge", "family": "dipole layers between amorphous silica and largely crystalline hafnia", "design": {"dopant": "Ge", "codopant": "Mg", "share": 75}, "added_cations_1e14_per_cm2": {"Ge": 1.81, "Mg": 5.44}, "method": "Learned potentials made this structure. NEP89 quenched the two films, and PET-MAD relaxed them, and then, with every mass set to 25 u, melted the middle of the stack at 5000 K, held it at 3200 K for 4.5 ps, cooled it to 1400 K in 9 ps and then to 100 K, and relaxed it. r²SCAN at 500 eV (PAW, Γ point, dipole correction) then relaxed it for up to 12 steps, towards 0.12 eV/Å. Atoms tagged 0 stayed where the potentials put them, and those tagged 2 moved as one body. The undoped stacks' and crystalline oxides' values were calculated beforehand in the DFT code, with the same PAW files. A threshold shift is the vacuum step of a blank, which is the same stack with a layer of HfO₂, less this stack's.", "check_against_measurements": "This method missed its check: for six elements, differences between mean shifts were 0.32 V off, where 0.25 was allowed and predicting no change gives 0.44. That supports a large change's direction, and not its size. The other quantities are unchecked. No measured shift was compared for Ge.", "limits": "There is no silicon channel, gate metal or fixed charge, and the layer was put at the interface by hand. The potentials have no explicit long-range electrostatics. PET-MAD's energies favour large dipoles more than r²SCAN's do, so it probably exaggerates differences between layers. The slab's free faces can set its gap. The melt's height is fixed by an assumed volume for each oxide, which the added thickness mostly repeats.", "note": "This is one small glass. Its step scatters from glass to glass by 0.6 to 1.2 V, depending on the layer, so only the mean of many is a prediction. A state's shares are as the DFT code divides it among the atoms, and another division would give other shares.", "zero_of_the_shifts": "The blank only adds HfO₂ to HfO₂, which should shift nothing, yet its vacuum step lies 0.26 ± 0.05 V from that of the stack with no layer, for an unknown cause. So the zero of these shifts is unsure by about that much, and those from the blank were mostly more negative than the measured ones.", "threshold_shift_of_all_cells_V": {"mean": -0.305, "standard_error": 0.086, "cells": 127, "mean_from_the_stack_with_no_layer": -0.042}, "r2SCAN": {"vacuum_step_hafnia_less_silica_eV": -2.499, "slab_gap_eV": 3.405, "highest_filled_state_shares": {"O": 0.95, "Si": 0.04, "Hf": 0.0, "Mg": 0.01, "Ge": 0.0}, "lowest_empty_state_shares": {"O": 0.4, "Si": 0.0, "Hf": 0.6, "Mg": 0.0, "Ge": 0.0}, "threshold_shift_V": 0.5, "largest_force_left_eV_per_angstrom": 0.133, "dopants": {"Ge": {"effective_coordination_number": 4.33, "oxygen_bond_angstrom": 1.801, "share_of_its_oxygens_on_Si": 0.38, "share_of_its_oxygens_on_Hf": 0.25}, "Mg": {"effective_coordination_number": 4.03, "oxygen_bond_angstrom": 2.044, "share_of_its_oxygens_on_Si": 0.4, "share_of_its_oxygens_on_Hf": 0.45}}, "Si_O_Si_bridges": 43, "oxygens_on_one_Si": 10, "O_O_bonds": 0}, "HSE06_on_that_structure": {"vacuum_step_hafnia_less_silica_eV": -2.658, "slab_gap_eV": 4.484}, "structure_from_the_learned_potentials": {"cell_angstrom": [10.5, 10.5, 28.0], "elements": "O O O O Si O O Si O O O Si O O Si O O Si O O O O O O O O O O Si O Si O Si O O Si O Si O O O O Si O Si O O Si O O Si Si Si O O Si O O O O O Si Si O Si Si O Si Si Si O O O O O O O O O O O Hf Hf O Hf Hf O O O O O O O O O O O O O Hf O Hf O Hf O O O Hf O O O O Hf O O O O O Hf O Hf O Hf Hf Hf Hf Hf Hf Hf Hf O O O Hf Hf O O Hf O O O Hf O Hf O Mg Mg Ge O O Mg O O O O Mg O Ge Mg Mg O O", "tags": "101111010100111100110011010010011000100010010101010101110000000101001001112111112221212111222121222222121211122211112212112111112122122222221112111111111111111111", "positions_angstrom": [[0.886, 1.785, 9.796], [8.316, 8.392, 5.253], [2.866, 2.876, 12.317], [2.138, 8.81, 13.79], [0.463, 4.698, 12.166], [10.437, 3.193, 11.828], [6.318, 6.711, 5.075], [4.044, 1.722, 11.875], [1.421, 1.264, 5.329], [6.45, 0.461, 10.035], [6.534, 1.057, 5.754], [5.37, 5.598, 5.766], [4.205, 9.403, 9.92], [3.831, 5.56, 9.744], [7.232, 8.565, 12.943], [1.474, 5.261, 11.042], [9.181, 1.003, 5.395], [1.27, 0.757, 8.626], [7.669, 9.925, 12.154], [8.962, 1.169, 10.664], [0.269, 9.429, 5.53], [5.67, 9.144, 5.562], [7.302, 4.727, 11.516], [3.179, 7.641, 8.314], [2.613, 5.385, 7.37], [9.626, 5.626, 12.481], [7.86, 4.992, 7.931], [8.038, 2.604, 7.112], [2.895, 6.12, 11.021], [3.978, 0.631, 5.53], [2.709, 4.539, 5.986], [9.084, 6.088, 9.952], [2.811, 8.663, 9.521], [3.137, 3.019, 6.283], [5.168, 0.045, 7.827], [8.206, 8.943, 8.154], [1.602, 9.756, 9.273], [0.126, 0.5, 5.912], [1.202, 4.577, 5.393], [2.591, 0.856, 7.699], [3.459, 0.367, 12.596], [9.595, 8.329, 7.575], [6.825, 8.054, 5.836], [3.694, 6.038, 12.397], [2.78, 1.459, 6.198], [4.081, 1.437, 10.227], [8.992, 4.563, 5.591], [8.324, 5.905, 11.386], [10.44, 6.802, 5.601], [5.41, 2.326, 12.378], [10.389, 5.257, 6.074], [2.535, 10.372, 13.856], [3.793, 6.082, 8.21], [8.292, 8.368, 14.184], [9.422, 3.52, 9.489], [7.848, 10.466, 10.656], [3.939, 5.173, 5.098], [8.042, 10.459, 7.588], [7.034, 8.044, 7.465], [0.086, 0.824, 7.525], [4.993, 6.322, 7.167], [9.786, 8.22, 5.96], [7.77, 4.099, 6.581], [8.289, 9.158, 9.743], [9.235, 4.966, 8.8], [4.955, 0.258, 9.46], [6.305, 4.276, 5.923], [5.329, 0.082, 6.204], [10.014, 2.386, 10.459], [7.97, 1.132, 6.476], [10.423, 5.112, 7.708], [2.432, 7.67, 10.757], [5.003, 4.982, 16.962], [4.753, 0.001, 19.306], [5.865, 7.014, 22.871], [10.124, 7.055, 19.223], [2.076, 0.012, 19.009], [4.761, 3.589, 19.317], [9.983, 10.386, 19.237], [4.795, 8.922, 17.238], [8.628, 1.762, 21.109], [1.908, 8.759, 22.497], [4.494, 0.011, 21.398], [9.621, 1.75, 17.546], [9.741, 3.512, 21.398], [6.045, 5.05, 18.722], [5.906, 5.257, 20.915], [7.098, 3.202, 18.271], [7.763, 8.419, 17.799], [5.109, 6.95, 18.969], [8.307, 7.008, 22.923], [3.055, 0.01, 22.922], [3.378, 5.261, 21.11], [2.004, 3.358, 18.664], [0.614, 7.012, 22.869], [9.993, 3.531, 19.302], [5.865, 3.51, 22.873], [0.657, 8.758, 20.912], [3.055, 3.51, 22.925], [1.907, 5.26, 22.497], [8.306, 0.01, 22.921], [7.16, 8.759, 22.499], [4.19, 6.886, 15.34], [1.908, 1.758, 22.497], [2.309, 8.638, 17.152], [0.656, 5.261, 20.911], [5.705, 8.394, 13.27], [1.072, 8.733, 18.828], [2.275, 7.007, 19.106], [3.378, 1.761, 21.109], [8.63, 8.759, 21.108], [8.627, 5.261, 21.107], [9.201, 6.988, 17.381], [1.185, 0.814, 13.962], [9.889, 6.716, 15.458], [7.052, 0.315, 18.218], [8.306, 3.512, 22.925], [5.906, 1.752, 20.915], [3.556, 7.114, 17.351], [0.655, 1.751, 20.913], [0.292, 1.701, 15.473], [1.536, 1.17, 16.921], [7.158, 1.758, 22.499], [6.038, 8.963, 18.723], [3.34, 0.011, 17.154], [1.226, 5.227, 18.866], [0.84, 1.68, 18.811], [8.952, 3.695, 17.555], [4.492, 3.511, 21.401], [5.698, 1.786, 18.764], [3.055, 7.01, 22.923], [5.906, 8.758, 20.915], [9.773, 3.488, 15.654], [9.744, 0.011, 21.396], [7.158, 5.26, 22.499], [3.378, 8.76, 21.108], [0.615, 3.512, 22.867], [4.493, 7.012, 21.398], [5.865, 0.011, 22.871], [0.614, 0.01, 22.869], [3.4, 0.105, 15.229], [8.887, 10.285, 17.489], [4.432, 4.204, 14.277], [9.744, 7.011, 21.396], [9.505, 0.116, 15.581], [10.127, 8.787, 14.866], [8.458, 6.391, 14.112], [2.777, 3.732, 13.819], [7.753, 7.267, 12.012], [2.344, 5.473, 17.039], [3.267, 3.535, 17.074], [4.345, 1.817, 17.329], [1.292, 4.784, 13.6], [2.115, 3.227, 15.376], [10.264, 8.754, 17.199], [0.683, 5.054, 15.586], [7.78, 5.56, 17.796], [5.226, 5.489, 15.232], [5.922, 4.121, 12.66], [3.88, 7.769, 13.441], [6.778, 5.385, 14.51], [10.334, 5.218, 17.445]]}, "structure_after_r2SCAN": {"cell_angstrom": [10.5, 10.5, 28.0], "elements": "O O O O Si O O Si O O O Si O O Si O O Si O O O O O O O O O O Si O Si O Si O O Si O Si O O O O Si O Si O O Si O O Si Si Si O O Si O O O O O Si Si O Si Si O Si Si Si O O O O O O O O O O O Hf Hf O Hf Hf O O O O O O O O O O O O O Hf O Hf O Hf O O O Hf O O O O Hf O O O O O Hf O Hf O Hf Hf Hf Hf Hf Hf Hf Hf O O O Hf Hf O O Hf O O O Hf O Hf O Mg Mg Ge O O Mg O O O O Mg O Ge Mg Mg O O", "tags": "101111010100111100110011010010011000100010010101010101110000000101001001112111112221212111222121222222121211122211112212112111112122122222221112111111111111111111", "positions_angstrom": [[0.918, 1.804, 9.778], [8.316, 8.392, 5.253], [3.24, 3.01, 12.15], [2.293, 8.884, 13.683], [0.519, 4.642, 12.061], [10.47, 3.139, 11.801], [6.318, 6.711, 5.075], [4.3, 1.78, 11.743], [1.421, 1.264, 5.329], [6.494, 0.382, 10.031], [6.534, 1.057, 5.754], [5.37, 5.598, 5.766], [4.216, 9.437, 9.926], [3.884, 5.553, 9.753], [7.472, 8.57, 12.942], [1.473, 5.216, 10.879], [9.181, 1.003, 5.395], [1.27, 0.757, 8.626], [7.8, 9.963, 12.164], [8.993, 1.16, 10.61], [0.269, 9.429, 5.53], [5.67, 9.144, 5.562], [7.384, 4.76, 11.403], [3.16, 7.624, 8.37], [2.613, 5.385, 7.37], [9.722, 5.604, 12.379], [7.86, 4.992, 7.931], [8.038, 2.604, 7.112], [2.884, 6.048, 10.973], [3.978, 0.631, 5.53], [2.709, 4.539, 5.986], [9.15, 6.139, 9.896], [2.837, 8.672, 9.564], [3.137, 3.019, 6.283], [5.168, 0.045, 7.827], [8.206, 8.943, 8.154], [1.619, 9.757, 9.319], [0.126, 0.5, 5.912], [1.202, 4.577, 5.393], [2.591, 0.856, 7.699], [3.695, 0.376, 12.36], [9.595, 8.329, 7.575], [6.825, 8.054, 5.836], [3.552, 5.827, 12.476], [2.78, 1.459, 6.198], [4.231, 1.538, 10.097], [8.992, 4.563, 5.591], [8.407, 5.937, 11.327], [10.44, 6.802, 5.601], [5.731, 2.163, 12.274], [10.389, 5.257, 6.074], [2.851, 10.42, 13.658], [3.793, 6.082, 8.21], [8.654, 8.405, 14.084], [9.425, 3.528, 9.495], [7.904, 10.443, 10.642], [3.939, 5.173, 5.098], [8.042, 10.459, 7.588], [7.034, 8.044, 7.465], [0.086, 0.824, 7.525], [4.993, 6.322, 7.167], [9.786, 8.22, 5.96], [7.77, 4.099, 6.581], [8.338, 9.135, 9.743], [9.235, 4.966, 8.8], [5.007, 0.259, 9.431], [6.305, 4.276, 5.923], [5.329, 0.082, 6.204], [10.034, 2.374, 10.418], [7.97, 1.132, 6.476], [10.423, 5.112, 7.708], [2.588, 7.648, 10.853], [5.718, 5.137, 16.805], [5.501, -0.006, 19.179], [6.694, 6.998, 22.721], [10.887, 7.017, 19.079], [2.814, 0.023, 18.724], [5.508, 3.562, 19.174], [10.745, 10.378, 19.102], [5.492, 8.926, 17.062], [9.457, 1.747, 20.959], [2.737, 8.744, 22.348], [5.323, -0.005, 21.248], [10.35, 1.747, 17.421], [10.57, 3.497, 21.248], [6.738, 5.045, 18.551], [6.735, 5.242, 20.765], [7.753, 3.19, 18.034], [8.478, 8.411, 17.68], [5.83, 6.963, 18.87], [9.136, 6.993, 22.774], [3.884, -0.005, 22.772], [4.208, 5.245, 20.96], [2.737, 3.338, 18.52], [1.443, 6.997, 22.72], [10.749, 3.54, 19.156], [6.694, 3.494, 22.723], [1.486, 8.743, 20.763], [3.884, 3.494, 22.776], [2.736, 5.244, 22.348], [9.135, -0.006, 22.772], [7.989, 8.744, 22.349], [4.601, 6.85, 15.175], [2.737, 1.742, 22.348], [3.002, 8.605, 16.97], [1.485, 5.245, 20.762], [5.945, 8.343, 13.292], [1.804, 8.726, 18.662], [3.004, 7.03, 18.977], [4.207, 1.746, 20.959], [9.459, 8.744, 20.959], [9.456, 5.246, 20.958], [9.902, 6.989, 17.258], [1.598, 0.947, 13.776], [10.406, 6.755, 15.287], [7.75, 0.308, 18.037], [9.135, 3.496, 22.775], [6.735, 1.737, 20.766], [4.261, 7.084, 17.269], [1.484, 1.736, 20.764], [0.833, 1.769, 15.35], [2.272, 1.352, 16.68], [7.987, 1.743, 22.35], [6.738, 8.969, 18.552], [3.985, -0.021, 16.872], [1.945, 5.218, 18.689], [1.588, 1.691, 18.637], [9.619, 3.694, 17.461], [5.322, 3.496, 21.252], [6.371, 1.77, 18.563], [3.884, 6.994, 22.773], [6.735, 8.742, 20.765], [10.216, 3.48, 15.524], [10.573, -0.004, 21.246], [7.987, 5.244, 22.35], [4.207, 8.745, 20.958], [1.444, 3.497, 22.718], [5.322, 6.997, 21.249], [6.694, -0.004, 22.721], [1.443, -0.005, 22.72], [3.854, 0.019, 14.949], [9.595, 10.268, 17.377], [4.967, 4.266, 14.082], [10.573, 6.995, 21.246], [10.146, 0.103, 15.468], [10.691, 8.811, 14.572], [8.899, 6.461, 14.041], [3.218, 4.153, 13.464], [7.92, 7.318, 11.946], [3.115, 5.431, 17.017], [3.798, 3.445, 16.767], [5.03, 1.769, 17.106], [1.408, 4.753, 13.404], [2.631, 3.538, 15.089], [10.97, 8.737, 17.083], [1.105, 5.018, 15.34], [8.524, 5.558, 17.78], [5.756, 5.54, 15.039], [6.464, 3.818, 12.724], [4.102, 7.784, 13.44], [7.334, 5.358, 14.407], [11.051, 5.21, 17.242]]}, "run_times": ["melt and quench of 2 cells with the learned potential PET-MAD, 64 runs (162 atoms): 1,965 to 5,062 s each on 4 vCPUs (AMD EPYC, Intel Xeon).", "r²SCAN relaxation, 128 runs (162 atoms): 95 to 1,274 s each on 16 vCPUs (AMD EPYC, Intel Xeon).", "HSE06 single point, 3 runs (162 atoms): 422 to 584 s each on 16 vCPUs (AMD EPYC)."]}